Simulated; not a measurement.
{"material": "amorphous Si₃₄Ge₂₆Te₄₀", "family": "selector and phase-change alloys", "design": {"base": "Ge", "second": "Si", "second_percent": 34, "third": "Te", "third_percent": 40, "fourth": null, "fourth_percent": 0}, "nominal_atomic_percent": {"Ge": 26.0, "Si": 34.0, "Te": 40.0}, "method": "One cell of this glass, which learned potentials quenched from the melt and DFT then relaxed. One cell's values scatter about the glass's. The melts were cooled under a load, which was chosen to bring six trial glasses near their measured densities. So fast a quench leaves more disorder than a real glass has, and the composition may really crystallise or unmix. VASP then calculated the cells in r²SCAN+rVV10 at one k-point, without spin. A learned potential proposes how the ions follow a strain or a field, and directions in which it slides are pinned. That can leave one cell's modulus a fifth too high. The moduli are Voigt's averages, an upper bound. Neighbours are counted within 0.4 Å of the sum of their covalent radii but not across four-membered rings, and their means are over the atoms. The mean bond length averages each kind of bond's median. The formation energy is from the elements' crystals and molecules, with no correction. The electrons' responses are plain r²SCAN's. The spectrum is of independent electrons on a finer mesh, with the empty bands raised by HSE06's shift. Tauc's line is fitted where α is 100,000 to 400,000 per cm. The index is at 1550 nm, from that spectrum alone. The index leaves out the defects' absorption, below the Tauc gap or under 0.25 eV in r²SCAN. A nearly gapless cell's index can be a fifth from the others'.", "check_against_measurements": {"summary": "Against measurements on chalcogenide films and glasses, this method's mean error, and its root-mean-square error in a change, were: density 3% low and 4% (32 cases, and 1 with no value); Young's modulus 14% low and 20% (32 cases); index 7% high and 11% (18 cases); dielectric constant κ 4% high and 24% (8 cases, and 2 with no value); Tauc gap 22% low and 29% (27 cases). Over amorphous materials of all sorts, they were 1% high and 2% for 50 bond lengths, and 1% high and 13% for 53 coordination numbers. Between like materials the Tauc gap did no better than predicting no change. There were too few cases to judge dielectric constant κ. No formation energy or thermal conductivity was compared.", "properties": {"density": {"bar": "met", "least_change_taken_as_resolved": "10%"}, "Young's modulus": {"bar": "missed, with an error in a change of 20%, against a bar of 13% and 44% for predicting no change", "least_change_taken_as_resolved": "22%"}, "refractive index": {"bar": "missed, with an error in a change of 11%, against a bar of 3.5% and 22% for predicting no change", "least_change_taken_as_resolved": "13%"}, "mean bond length": {"bar": "missed, with an error in a change of 2.7% among films, against a bar of 2% and 22% for predicting no change", "least_change_taken_as_resolved": "4%"}, "mean coordination number": {"bar": "missed, with an error in a change of 13% (15% among films), against a bar of 10% and 69% for predicting no change", "least_change_taken_as_resolved": "17%"}}, "failed": {"Tauc gap, between like materials": "an error in a change of 29%, against a bar of 9% and 24% for predicting no change"}}, "atoms_in_the_cell": {"Ge": 26, "Si": 34, "Te": 40}, "density_g_per_cm3": 4.414, "youngs_modulus_gpa": 33.953, "mean_coordination": 3.24, "mean_bond_length_angstrom": 2.519, "formation_energy_ev_per_atom": 0.089, "static_dielectric_constant": 18.892, "refractive_index": 3.998, "tauc_gap_ev": 0.63, "bulk_modulus_gpa": 24.418, "shear_modulus_gpa": 13.386, "electronic_dielectric_constant": 12.775, "hse06_gap_between_levels_at_gamma_ev": 0.726, "failures": [], "structure_from_the_learned_potential": {"cubic_cell_side_angstrom": 14.386, "positions_angstrom": {"Ge": [[6.782, 3.447, 7.71], [13.804, 2.529, 1.559], [1.249, 6.649, 6.327], [3.971, 14.295, 9.701], [13.891, 8.342, 6.288], [7.542, 0.976, 13.606], [12.971, 1.052, 14.023], [2.685, 9.266, 8.21], [2.684, 6.844, 8.414], [6.523, 12.38, 11.742], [2.28, 10.086, 1.169], [7.311, 7.27, 4.234], [1.277, 12.666, 12.954], [7.662, 1.145, 8.561], [6.473, 7.887, 7.622], [4.375, 8.843, 1.406], [10.111, 8.529, 7.152], [2.377, 12.544, 10.633], [2.238, 5.442, 0.535], [1.002, 10.481, 3.275], [5.046, 12.112, 13.818], [1.097, 13.312, 8.638], [5.784, 10.866, 9.937], [2.724, 12.551, 0.741], [7.989, 13.299, 7.501], [10.541, 3.263, 5.704]], "Si": [[12.496, 11.569, 10.785], [10.915, 7.303, 10.634], [11.03, 4.338, 14.355], [0.431, 9.907, 7.786], [11.383, 6.153, 3.369], [12.046, 11.286, 4.793], [6.165, 11.753, 7.752], [8.86, 11.417, 4.531], [9.041, 6.246, 2.89], [5.955, 9.883, 6.323], [13.202, 12.978, 5.891], [2.398, 11.28, 5.056], [10.309, 10.76, 6.278], [10.266, 11.275, 10.061], [0.739, 11.946, 6.72], [12.057, 5.249, 5.47], [11.853, 13.975, 7.566], [9.802, 9.024, 9.477], [14.209, 0.035, 4.395], [10.147, 6.338, 13.523], [9.195, 3.135, 0.865], [3.643, 9.6, 6.081], [7.222, 9.719, 4.325], [3.028, 8.808, 11.984], [5.705, 10.469, 2.705], [10.144, 12.394, 7.977], [4.908, 6.053, 7.919], [11.509, 1.955, 7.656], [13.441, 9.489, 4.245], [12.034, 7.081, 6.992], [3.035, 1.968, 14.293], [3.408, 10.365, 10.202], [1.235, 1.207, 7.843], [8.342, 7.099, 6.401]], "Te": [[4.209, 12.418, 3.615], [4.334, 13.408, 7.233], [8.521, 7.413, 0.714], [1.902, 1.109, 5.379], [9.085, 12.029, 12.184], [5.828, 4.697, 9.837], [7.109, 11.756, 1.075], [4.62, 6.271, 1.564], [7.395, 3.629, 13.576], [13.015, 11.982, 13.191], [2.304, 6.561, 10.981], [11.9, 8.01, 12.829], [12.018, 8.421, 2.485], [8.039, 13.775, 4.969], [2.053, 2.88, 2.109], [8.295, 3.847, 3.109], [12.629, 6.082, 9.23], [12.484, 1.693, 3.693], [13.99, 9.672, 10.165], [5.071, 0.537, 0.542], [0.124, 12.885, 2.351], [13.133, 13.83, 9.819], [5.133, 4.544, 5.92], [3.22, 7.441, 4.776], [1.126, 0.949, 12.819], [9.088, 4.878, 7.495], [13.77, 2.732, 8.657], [6.303, 0.562, 10.84], [9.143, 5.655, 11.333], [3.501, 3.989, 12.965], [10.644, 11.863, 2.763], [12.234, 3.177, 12.511], [3.068, 2.306, 9.142], [0.145, 4.62, 5.13], [12.938, 5.08, 1.522], [1.158, 8.637, 13.7], [5.236, 9.155, 13.278], [9.913, 1.857, 9.702], [7.267, 8.606, 10.084], [9.581, 0.701, 1.032]]}}, "structure_relaxed_by_dft": {"cubic_cell_side_angstrom": 14.406, "positions_angstrom": {"Ge": [[6.727, 3.398, 7.351], [13.895, 2.575, 1.524], [1.204, 6.702, 6.372], [3.994, 14.307, 9.797], [13.856, 8.369, 6.362], [7.633, 0.99, 13.531], [12.971, 1.184, 13.933], [2.682, 9.318, 8.245], [2.676, 6.885, 8.428], [6.535, 12.323, 11.819], [2.283, 10.058, 1.243], [7.262, 7.157, 4.251], [1.276, 12.677, 12.979], [7.582, 1.178, 8.661], [6.434, 7.859, 7.629], [4.359, 8.775, 1.453], [10.066, 8.554, 7.143], [2.322, 12.547, 10.654], [2.355, 5.373, 0.338], [1.008, 10.395, 3.343], [5.052, 12.098, 13.881], [1.078, 13.349, 8.659], [5.801, 10.852, 9.985], [2.727, 12.502, 0.802], [8.022, 13.323, 7.642], [10.568, 3.267, 5.764]], "Si": [[12.488, 11.594, 10.787], [10.859, 7.348, 10.651], [11.155, 4.478, 14.39], [0.413, 9.968, 7.804], [11.381, 6.125, 3.448], [12.092, 11.323, 4.805], [6.228, 11.727, 7.801], [8.814, 11.402, 4.569], [9.069, 6.149, 2.963], [5.981, 9.879, 6.345], [13.227, 13.035, 5.886], [2.398, 11.323, 5.077], [10.333, 10.782, 6.266], [10.257, 11.28, 10.055], [0.738, 12.005, 6.724], [12.058, 5.257, 5.548], [11.869, 14.016, 7.568], [9.746, 9.047, 9.472], [14.247, 0.034, 4.363], [10.159, 6.425, 13.589], [9.376, 3.175, 0.807], [3.657, 9.683, 6.125], [7.232, 9.649, 4.337], [3.024, 8.807, 12.037], [5.695, 10.406, 2.743], [10.193, 12.391, 7.977], [4.857, 6.039, 7.856], [11.505, 1.979, 7.712], [13.426, 9.465, 4.289], [11.995, 7.104, 7.05], [3.161, 1.908, 14.194], [3.416, 10.376, 10.259], [1.251, 1.204, 7.823], [8.325, 7.081, 6.408]], "Te": [[4.197, 12.42, 3.556], [4.382, 13.396, 7.338], [8.533, 7.396, 0.822], [1.928, 1.099, 5.358], [9.127, 12.116, 12.171], [5.877, 4.602, 9.647], [7.113, 11.662, 1.114], [4.552, 6.197, 1.731], [7.426, 3.629, 13.672], [12.999, 12.08, 13.19], [2.238, 6.586, 10.998], [11.815, 8.17, 12.831], [11.783, 8.476, 2.661], [7.92, 13.734, 5.071], [2.149, 2.93, 1.965], [8.385, 3.715, 3.067], [12.586, 6.106, 9.286], [12.557, 1.735, 3.656], [14.107, 9.769, 10.221], [5.174, 0.454, 0.483], [0.124, 12.849, 2.373], [13.13, 13.881, 9.837], [4.942, 4.741, 5.732], [3.017, 7.648, 4.705], [1.206, 0.961, 12.772], [9.053, 4.888, 7.482], [13.82, 2.721, 8.678], [6.283, 0.45, 11.007], [9.148, 5.653, 11.408], [3.702, 3.899, 12.831], [10.632, 11.944, 2.835], [12.402, 3.411, 12.508], [3.185, 2.292, 9.005], [0.139, 4.665, 5.177], [13.02, 5.15, 1.592], [1.116, 8.754, 13.712], [5.223, 9.02, 13.343], [9.96, 1.825, 9.765], [7.219, 8.552, 10.112], [9.93, 0.753, 0.683]]}}, "run_times": ["melt and quench on a learned NEP in LAMMPS, and an anneal on PET-MAD-S 1.6, 6 runs (100 atoms): 722 to 752 s each on 4 vCPUs (Intel Xeon).", "r²SCAN+rVV10 relaxation in VASP, 6 runs (100 atoms): 310 to 1,253 s each on 16 vCPUs (Intel Xeon).", "r²SCAN response to a field in VASP, with no result, 2 runs: 76 to 103 s each on 16 vCPUs (AMD EPYC, Intel Xeon).", "r²SCAN+rVV10 elastic constants in VASP, 6 runs (100 atoms): 611 to 933 s each on 16 vCPUs (AMD EPYC, Intel Xeon).", "HSE06 levels in VASP, 4 runs (100 atoms): 123 to 185 s each on 16 vCPUs (AMD EPYC, Intel Xeon).", "r²SCAN optical spectrum in VASP, 4 runs (100 atoms): 303 to 829 s each on 16 vCPUs (AMD EPYC, Intel Xeon).", "r²SCAN response to a field in VASP, 2 runs (100 atoms): 1,050 to 1,298 s each on 16 vCPUs (Intel Xeon).", "r²SCAN+rVV10 force constants in VASP, 2 runs (100 atoms): 453 to 473 s each on 16 vCPUs (Intel Xeon)."]}